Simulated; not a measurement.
{"material": "amorphous Fe₇₁B₂₃C₆", "nominal_atomic_percent": {"B": 23.0, "C": 6.0, "Fe": 71.0}, "how_its_cells_were_made": "The learned potential PET-OMat-S 1.0 cooled 4 melts of about 100 atoms (starting temperature 2300 to 2500 K) at 63 to 68 K/ps, with its pressure corrected to DFT's, to 45% of their starting temperature, and then to 300 K in a few ps. VASP, in r²SCAN at one k-point, with collinear spin from a ferromagnetic start, then relaxed each glass's atoms and volume at 0 K. So fast a quench leaves more disorder than a real glass has, and the composition may really crystallise or unmix.", "cell": "Number 3 of 4. One cell's values scatter about the glass's.", "atoms_in_the_cell": {"B": 22, "C": 6, "Fe": 69}, "structure": {"method": "A learned potential's quench, relaxed in r²SCAN by VASP.", "cubic_cell_side_angstrom": 9.906, "positions_angstrom": {"B": [[4.31, 5.85, 6.09], [5.93, 3.33, 9.04], [3.55, 1.84, 0.49], [1.81, 0.85, 6.34], [0.01, 7.62, 9.26], [8.76, 3.18, 8.17], [3.94, 5.66, 9.32], [2.93, 8.53, 9.87], [9.23, 4.33, 5.05], [8.79, 9.48, 4.18], [2.57, 3.98, 4.29], [4.0, 0.26, 2.92], [0.29, 5.82, 5.51], [2.61, 2.73, 9.26], [9.19, 1.03, 3.2], [6.12, 8.44, 1.27], [7.51, 1.07, 0.66], [9.02, 7.93, 3.44], [1.96, 6.21, 2.26], [9.04, 2.62, 4.2], [5.41, 5.95, 3.0], [1.87, 8.21, 8.56]], "C": [[6.9, 5.41, 3.23], [4.18, 2.6, 6.57], [0.37, 0.78, 9.23], [7.5, 9.64, 8.03], [9.6, 3.26, 1.21], [7.42, 6.09, 8.33]], "Fe": [[1.0, 9.12, 0.49], [3.51, 5.93, 3.92], [4.87, 8.05, 3.05], [0.2, 4.29, 7.15], [8.33, 0.16, 6.35], [7.62, 7.29, 0.16], [0.93, 4.96, 3.59], [2.11, 4.67, 8.65], [3.11, 1.91, 4.53], [0.66, 9.38, 2.92], [6.24, 9.61, 9.51], [0.31, 0.85, 5.0], [0.78, 6.71, 7.44], [0.69, 2.6, 2.8], [8.21, 7.84, 7.75], [7.2, 3.87, 4.39], [7.8, 2.36, 2.35], [8.23, 5.88, 6.42], [5.95, 4.16, 1.99], [5.8, 6.81, 7.45], [7.14, 7.2, 2.5], [7.42, 1.11, 4.38], [2.3, 5.27, 6.01], [6.07, 0.26, 2.33], [7.06, 4.22, 7.63], [2.19, 8.6, 6.49], [8.7, 9.49, 9.51], [6.14, 5.33, 9.7], [9.86, 7.01, 1.65], [7.23, 1.68, 8.31], [5.94, 2.12, 6.08], [4.2, 9.85, 0.85], [4.16, 8.98, 8.21], [1.93, 6.65, 0.12], [8.51, 4.85, 1.92], [0.33, 9.28, 7.72], [6.04, 6.07, 5.0], [2.4, 2.72, 7.2], [4.66, 1.65, 8.47], [5.71, 2.09, 0.73], [0.18, 1.67, 7.39], [6.02, 9.47, 6.87], [4.5, 4.32, 7.61], [3.31, 6.74, 7.74], [7.88, 3.27, 0.12], [8.37, 2.72, 6.14], [8.22, 9.32, 2.0], [9.19, 5.47, 9.11], [0.99, 3.09, 5.28], [4.37, 7.92, 5.67], [8.62, 6.06, 4.06], [0.52, 2.83, 9.37], [2.31, 1.02, 1.98], [3.77, 0.63, 6.48], [9.59, 1.26, 1.11], [7.05, 8.34, 4.78], [5.13, 0.1, 4.61], [3.92, 5.71, 1.53], [1.34, 7.22, 4.12], [2.69, 8.12, 2.05], [4.1, 3.78, 0.12], [2.64, 9.42, 4.33], [2.3, 0.63, 8.84], [5.35, 2.26, 3.42], [3.3, 3.39, 2.4], [4.56, 3.97, 5.05], [1.25, 4.54, 1.18], [9.54, 8.0, 5.57], [4.75, 7.43, 0.11]]}}, "density": {"method": "The volume that VASP's r²SCAN gave after the learned potential's quench.", "known_error": "Against 31 measured amorphous metals it was 3% high on average, and its root-mean-square error in a change was 9%.", "g_per_cm3": 7.11}}